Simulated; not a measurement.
{"formula": "InGa2N3", "space_group": "Cmc2_1", "property": "surface energy and band edges", "of": {"face": "(3 1 0)", "termination": "InGa2N2, with N at 0.19 Å beneath it as cut"}, "method": {"name": "r²SCAN on a slab, with HSE06 for the band edges that are marked so", "program": "dft", "known_error": "In our tests on ten faces, ionisation energies were on average 0.4 eV off in HSE06 and 0.8 in r²SCAN, and up to 1.1 and 1.7 too low (MgO), and seven faces' affinities 0.3 and 0.4 eV off on average, and up to 0.9 and 1.2; the surface energy is untested."}, "notes": ["The band edges are the crystal's own, and leave out the face's states in the gap.", "The cut breaks 7.6 Ga–N (1.95 Å) and 3.8 In–N (2.16 Å) bonds per nm², for the two new faces together.", "The slab is bare and stoichiometric. A learned potential (PET-OMat) chose its cut and starting positions, from which r²SCAN relaxed it, with its middle held. A reconstruction may have been missed.", "The remaining notes are on the crystal's structure and ground state.", "The gap in r²SCAN is typically 20 to 30% too narrow, by our tests."], "structure": {"cell": {"a": 9.919, "b": 5.72, "c": 5.335}, "sites": [["In", "4a", 0, 0.1751, 0], ["Ga", "8b", 0.1705, 0.3366, 0.4968], ["N", "4a", 0, 0.1926, 0.5935], ["N", "8b", 0.1804, 0.3467, 0.1304]], "relaxed_in": "r²SCAN", "starting_structure": "a calculated one from the Materials Project", "slab": {"atoms": 72, "thickness_A": 17.2, "surface_cell": {"a": 5.33, "b": 9.91, "gamma": 90.0}}}, "values": {"surface_energy_J_per_m2": 1.69, "ionisation_energy_eV": 5.7, "electron_affinity_eV": 4.31, "ionisation_energy_hse06_eV": 6.09, "electron_affinity_hse06_eV": 3.92, "gap_at_face_eV": 1.17, "filled_surface_states_above_valence_top_eV": 0.1, "empty_surface_states_below_conduction_bottom_eV": 0.11, "tensile_surface_stress_averaged_over_directions_N_per_m": -1.2, "outer_atoms_move_out_from_slab_middle_A": {"Ga": -0.32, "In": -0.12, "N": -0.01}}, "ground_state": {"method": "r²SCAN", "program": "dft", "energy_above_hull_meV_per_atom": 12, "magnetic_order": "none"}, "run_times": {"this_property": ["The learned potential PET-OMat, first guess at the structure, which DFT may not use (12 atoms): 8 s on 4 vCPUs (Intel Xeon).", "The learned potential PET-OMat, screening and relaxations of candidate slabs, 4 runs (at most 128 atoms): from 46 s (1 face) to 7.8 min (12 faces) on 16 vCPUs, summing to 11 min.", "r²SCAN relaxation in a fixed cell, 2 runs (cell with vacuum): 52 s (36 atoms, 9 k-points, 4 steps) and 71 s (48 atoms, 6 k-points, 5 steps) on 4 vCPUs (Intel Xeon).", "r²SCAN single point, 5 runs: from 5 s (12 atoms, 80 k-points) to 37 s (36 atoms, 16 k-points, cell with vacuum) on 4 vCPUs, summing to 94 s.", "r²SCAN relaxation in a fixed cell, 4 runs (cell with vacuum): from 14 s (36 atoms, 9 k-points, 5 steps) to 32 s (72 atoms, 6 k-points, 4 steps) on 16 vCPUs (AMD EPYC), summing to 92 s.", "r²SCAN single point, 3 runs (cell with vacuum): from 24 s (60 atoms, 16 k-points) to 30 s (72 atoms, 12 k-points) on 16 vCPUs (AMD EPYC), summing to 79 s.", "r²SCAN single point, 4 runs (cell with vacuum): from 21 s (36 atoms, 9 k-points) to 41 s (36 atoms, 16 k-points) on 4 vCPUs (AMD EPYC), summing to 2.0 min.", "r²SCAN single point with band energies, 3 runs (cell with vacuum): from 53 s (60 atoms, 16 k-points, bands at 28 k-points) to 66 s (72 atoms, 12 k-points, bands at 18 k-points) on 16 vCPUs (AMD EPYC), summing to 2.9 min.", "r²SCAN single point with band energies (12 atoms, 90 k-points, bands at 1 k-point): 10 s on 4 vCPUs (AMD EPYC).", "HSE06 single point (12 atoms, 90 k-points): 14 s on 16 vCPUs (AMD EPYC).", "HSE06 single point, 3 runs (cell with vacuum): from 50 s (36 atoms, 9 k-points) to 83 s (48 atoms, 6 k-points) on 16 vCPUs (AMD EPYC), summing to 3.1 min.", "r²SCAN single point with band energies (12 atoms, 60 k-points, bands at 1 k-point): 9 s on 4 vCPUs (AMD EPYC).", "Together these used 5.9 vCPU-hours.", "These runs were for 3 cuts of its faces together."]}}